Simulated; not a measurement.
{"formula": "Ba2HfO4", "space_group": "I4/mmm", "property": "spin–orbit splittings at the band edges", "method": {"name": "r²SCAN with spin–orbit coupling", "program": "dft", "known_error": "In our tests on 11 semiconductors with no atom heavier than tellurium, r²SCAN's split-off energies were typically 5% under the measured ones (in Carrier and Wei, arXiv:cond-mat/0403409), while its gaps are usually too narrow, and its spin splittings have had only one test against measurement (Sakano et al., arXiv:1205.3005)."}, "notes": ["The bands, and so the gap, were made self-consistent with spin–orbit coupling, with no atom moved.", "The crystal has an inversion, which with time reversal keeps every level twofold, so no band's spins are split.", "Coordinates of k are in the reciprocal axes of the conventional cell.", "The remaining notes are on the crystal's structure and ground state.", "The gap in r²SCAN is typically 20 to 30% too narrow, by our tests."], "values": {"r²SCAN_gap_without_the_coupling_eV": 3.84, "r²SCAN_gap_with_the_coupling_eV": 3.83, "valence_top_at": "near k = (0.27, 0, 0.01)", "conduction_bottom_at": "zone-boundary point k = (0, 0, 1)", "valence_spin_splitting_meV": 0, "valence_spin_splitting_coefficient_α_eV_Å": 0, "conduction_spin_splitting_meV": 0, "conduction_spin_splitting_coefficient_α_eV_Å": 0}, "structure": {"cell": {"a": 4.167, "c": 13.482}, "sites": [["Ba", "4e", 0, 0, 0.3523], ["Hf", "2a", 0, 0, 0], ["O", "4c", 0, 0.5, 0], ["O", "4e", 0, 0, 0.1561]], "relaxed_in": "r²SCAN", "starting_structure": "a calculated one from the Materials Project"}, "ground_state": {"method": "r²SCAN", "program": "dft", "energy_above_hull_meV_per_atom": 0, "magnetic_order": "none"}, "notes_on_the_results": {"notes": ["Without the coupling, neither edge is a threefold level that lies clear of the other bands, so no split-off energy is given."]}, "run_times": {"this_property": ["r²SCAN+SOC single point with band energies (7 atoms, 72 k-points, with a search for the band edges): 26 s on 16 vCPUs (Intel Xeon)."]}}